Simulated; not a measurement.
{"formula": "MgZnO2", "space_group": "P3m1", "property": "electronic permittivity and Born charges", "method": {"name": "HSE06 perturbation theory, with the ions held, on the structure from r²SCAN", "program": "dft", "known_error": "In our tests of HSE06 on 19 crystals without moments, the electronic permittivity was typically 2% from the measured one, and at worst 35% too low."}, "notes": ["The indices and the reflectance, at normal incidence, hold well below the gap and above the vibrations, and the polarisability is by Clausius and Mossotti's relation. A single permittivity is a mean over directions, and the single index and the reflectance follow from the mean electronic permittivity. The principal indices are listed lowest first, and the birefringence is their spread.", "Tensors have x along a and y in the plane of a and b, and a Born tensor is that of the atom at its site's listed position, with a row for each direction of the field. An element's sites are numbered in the structure's order.", "The structure's stability wasn't tested in HSE06.", "The remaining notes are on the crystal's structure and ground state.", "The gap of an oxide of Zn, Cd, In or tetravalent Sn in r²SCAN is often half the real one."], "caution": "The crystal's structure or ground state is in some doubt; see the notes after the results.", "values": {"electronic_permittivity": 3.46, "refractive_index": 1.86, "principal_refractive_indices": [1.848, 1.848, 1.884], "birefringence": 0.036, "reflectance_below_the_gap": 0.09, "electronic_polarisability_Å3_per_formula_unit": 4.6, "electronic_permittivity_tensor": [[3.42, 0, 0], [0, 3.42, 0], [0, 0, 3.55]], "born_charges_e": [{"site": "Mg", "mean": 2.1, "tensor": [[2.06, 0, 0], [0, 2.06, 0], [0, 0, 2.2]]}, {"site": "Zn", "mean": 2.0}, {"site": "O1", "mean": -1.89, "tensor": [[-1.73, 0, 0], [0, -1.73, 0], [0, 0, -2.23]]}, {"site": "O2", "mean": -2.21, "tensor": [[-2.33, 0, 0], [0, -2.33, 0], [0, 0, -1.97]]}]}, "structure": {"cell": {"a": 3.092, "c": 5.162}, "sites": [["Mg", "1a", 0, 0, 0], ["Zn", "1b", "1/3", "2/3", 0.4734], ["O", "1b", "1/3", "2/3", 0.834], ["O", "1c", "2/3", "1/3", 0.2823]], "relaxed_in": "r²SCAN", "starting_structure": "a calculated one from the Alexandria database"}, "ground_state": {"method": "r²SCAN", "program": "dft", "energy_above_hull_meV_per_atom": 89, "magnetic_order": "none"}, "notes_on_the_results": {"notes": ["The remaining notes are on the crystal's structure and ground state.", "Another structure of this formula, one from the Materials Project in space group R-3m, lies 39 meV per atom below the crystal."]}, "run_times": {"this_property": ["HSE06 single point (4 atoms, 144 k-points): 6 s on 16 vCPUs (AMD EPYC).", "HSE06 DFPT permittivity and Born charges with their ground state (4 atoms, 144 k-points, further k-points of its own for the field's response): 27 s on 16 vCPUs (AMD EPYC).", "Together these used 8.8 vCPU-minutes."]}}